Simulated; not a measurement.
{"formula": "LiO2", "space_group": "Pnnm", "property": "surface energy and band edges", "of": {"face": "(0 0 1)", "termination": "LiO2, with LiO2 at 1.37 Å beneath it as cut"}, "method": {"name": "r²SCAN on a slab, with HSE06 for the band edges that are marked so", "program": "dft", "known_error": "Magnets with a gap are untested, and on ten faces of other crystals ionisation energies were on average 0.8 eV too low in r²SCAN and 0.4 eV off in HSE06, and up to 1.7 and 1.1 too low."}, "notes": ["The slab was started in the crystal's magnetic order, and no other was tried at the face.", "The cut breaks 20.4 Li–O (2.10 Å) bonds per nm², for the two new faces together.", "The slab's atoms weren't shaken in DFT, so any distortion that orders the orbitals at the face may have been missed. In our tests with a U on six faces whose ions have a choice of orbitals, shaking lowered two surface energies, by 12 and 23%.", "The slab is bare and stoichiometric. A learned potential (PET-OMat) chose its cut and starting positions, from which r²SCAN relaxed it, with its middle held. A reconstruction may have been missed.", "The remaining notes are on the crystal's structure and ground state.", "r²SCAN can choose the wrong magnetic order, or give one to a crystal that really has none."], "caution": "The crystal's structure or ground state is in some doubt; see the notes after the results.", "structure": {"cell": {"a": 4.052, "b": 4.835, "c": 2.741}, "sites": [["Li", "2a", 0, 0, 0], ["O", "4g", 0.1218, 0.4087, 0]], "relaxed_in": "r²SCAN", "starting_structure": "a calculated one from the Alexandria database", "slab": {"atoms": 72, "thickness_A": 16.4, "surface_cell": {"a": 4.84, "b": 8.1, "gamma": 90.0}}}, "values": {"surface_energy_J_per_m2": 0.42, "ionisation_energy_eV": 4.71, "electron_affinity_eV": 4.32, "ionisation_energy_hse06_eV": 5.96, "electron_affinity_hse06_eV": 3.71, "gap_at_face_eV": 0.39, "tensile_surface_stress_averaged_over_directions_N_per_m": 0.1, "outer_atoms_move_out_from_slab_middle_A": {"O": -0.03, "Li": -0.25}}, "ground_state": {"method": "r²SCAN", "program": "dft", "energy_above_hull_meV_per_atom": 40, "magnetic_order": "antiferromagnetic"}, "notes_on_the_results": {"notes": ["Another cut of this face gives 0.36 J/m².", "The remaining notes are on the crystal's structure and ground state.", "In r²SCAN, a gap as narrow as this crystal's is often half the real one, or less."]}, "run_times": {"this_property": ["The learned potential PET-OMat, first guess at the structure, which DFT may not use (12 atoms): 13 s on 4 vCPUs (AMD EPYC).", "The learned potential PET-OMat, screening and relaxations of candidate slabs, 3 runs (at most 96 atoms): from 90 s (1 face) to 5.3 min (12 faces) on 16 vCPUs (AMD EPYC), summing to 9.1 min.", "r²SCAN relaxation in a fixed cell (36 atoms, 25 k-points, spin-polarised, cell with vacuum, 7 steps): 81 s on 4 vCPUs (Intel Xeon 6975P-C).", "r²SCAN single point (36 atoms, 36 k-points, spin-polarised, cell with vacuum): 34 s on 16 vCPUs (AMD EPYC).", "r²SCAN single point (12 atoms, 288 k-points, spin-polarised): 8 s on 4 vCPUs (Intel Xeon 6975P-C).", "r²SCAN relaxation in a fixed cell, 6 runs (spin-polarised, cell with vacuum): from 42 s (60 atoms, 25 k-points, 2 steps) to 97 s (72 atoms, 15 k-points, 4 steps) on 16 vCPUs (Intel Xeon), summing to 6.8 min.", "r²SCAN relaxation in a fixed cell (36 atoms, 25 k-points, spin-polarised, cell with vacuum, 6 steps): 1.7 min on 4 vCPUs (Intel Xeon 6975P-C).", "r²SCAN single point, 11 runs (spin-polarised): from 5 s (12 atoms, 312 k-points) to 70 s (72 atoms, 24 k-points, cell with vacuum) on 16 vCPUs, summing to 6.8 min.", "r²SCAN single point, 2 runs (spin-polarised): 22 s (12 atoms, 252 k-points) and 71 s (36 atoms, 36 k-points, cell with vacuum) on 4 vCPUs.", "r²SCAN single point with band energies, 4 runs (spin-polarised, cell with vacuum): from 85 s (60 atoms, 36 k-points, bands at 28 k-points) to 2.2 min (72 atoms, 24 k-points, bands at 29 k-points) on 16 vCPUs (Intel Xeon), summing to 7.7 min.", "r²SCAN single point with band energies, 2 runs (12 atoms, bands at 1 k-point, spin-polarised): 8 s (72 k-points) and 12 s (180 k-points) on 4 vCPUs (Intel Xeon).", "HSE06 single point, 5 runs (spin-polarised): from 11 s (12 atoms, 72 k-points) to 3.0 min (48 atoms, 8 k-points, cell with vacuum) on 16 vCPUs (Intel Xeon), summing to 10 min.", "Together these used 11 vCPU-hours.", "These runs were for 4 cuts of its faces together."]}}